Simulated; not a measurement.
{"formula": "SiP2O7", "space_group": "Pa-3", "property": "the optical frequencies, with the atoms that move in each", "method": {"name": "lattice dynamics at Γ, starting from the crystal as relaxed in optB86b-vdW", "program": "VASP 6.6.1", "run_in": "optB86b-vdW", "as_run": ["VASP calculated the vibrations at Γ from displacements in optB86b-vdW, for the relaxed crystal."], "in_general": "The harmonic frequencies at the zone centre of the primitive cell are calculated in the ground state's own method and magnetic order, for a metal or an insulator. They leave out the longitudinal shift, anharmonicity and the rest of the zone, so they can't show that a crystal is stable. Against 15 or more crystals' measurements, r²SCAN's and HSE06's highest frequency was typically 2 or 3% off, more if soft. Our DFT code gives the force constants, or VASP the forces on displaced atoms, from which our own scripts take them. The scripts impose the crystal's symmetry and the acoustic sum rule, and find the modes.", "caveats": ["This is the small average cell, with straight P–O–P links. The real cubic crystal has a cell 27 times as large, in which most are bent."]}, "notes": ["VASP calculated the vibrations at Γ from displacements in optB86b-vdW, for the relaxed crystal."], "structure": {"cell": {"a": 7.681}, "sites": [["Si", "4a", 0, 0, 0], ["P", "8c", 0.3795, 0.3795, 0.3795], ["O", "4b", 0.5, 0.5, 0.5], ["O", "24d", 0.0613, 0.6922, 0.392]], "relaxed_in": "optB86b-vdW", "starting_structure": "a calculated one from the Materials Project"}, "values": {"lowest_optical_vibration_at_Γ_in_cm⁻¹": 89, "highest_vibration_at_Γ_without_the_longitudinal_shift_in_cm⁻¹": 1315}, "notes_on_the_results": {"notes": ["Optical vibrations at Γ in cm⁻¹, each with the element that has the largest share of its kinetic energy: 89 (×2, 84% O), 96 (×3, 100% O), 100 (78% O), 110 (×3, 85% O), 133 (×3, 92% O), 173 (66% O), 202 (×3, 70% O), 223 (×3, 94% O), 225 (×2, 86% O), 239 (91% O), 241 (×2, 64% O), 255 (×3, 79% O), 258 (×3, 89% O), 314 (×3, 59% O), 357 (×3, 54% O), 359 (×3, 84% O), 366 (×3, 90% O), 370 (97% O), 384 (×2, 63% O), 387 (×3, 88% O), 389 (×2, 92% O), 412 (×3, 87% O), 416 (50% O), 416 (×2, 91% O), 420 (×3, 80% O), 421 (×3, 53% O), 427 (×3, 69% O), 530 (×2, 58% O), 548 (×3, 68% O), 561 (×3, 51% O), 596 (53% Si), 614 (×3, 51% Si), 637 (×3, 44% Si), 650 (×2, 43% Si), 668 (×3, 41% Si), 675 (79% P), 694 (×3, 72% P), 994 (81% O), 998 (×3, 79% O), 1107 (×2, 64% O), 1110 (×3, 63% O), 1153 (×3, 95% O), 1154 (×3, 87% O), 1162 (×3, 66% O), 1163 (96% O), 1167 (×2, 65% O), 1182 (×3, 67% O), 1214 (91% O), 1315 (×3, 69% O). In a polar crystal these are the transverse frequencies.", "Each element's frequency in cm⁻¹, if one of its atoms moved in every primitive cell, all in step, with the other atoms held, as a root mean square over sites and directions: Si 522, P 742 and O 656. The root mean square of all the frequencies at Γ, with the three acoustic ones as zero, is 663 cm⁻¹."]}, "run_times": {"this_calculation": ["VASP, optB86b-vdW forces in one displaced cell for Γ phonons, 10 runs (40 atoms, 3×3×3 k-mesh): 5.4 to 8.4 min each on 16 vCPUs, summing to 66 min."]}}